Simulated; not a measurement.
{"material": "P4₂/mnm Ti₂N(110) on Fd-3m TiW(110) [bcc (110)]", "family": "joints between two conductors", "design": {"substrate": "TiW", "film": "Ti2N", "fit": 1}, "method": "One abrupt interface between two stoichiometric slabs in vacuum, at 0 K, with the film strained to the substrate. Indices are on the axes of each space group's standard setting. Each crystal was relaxed beforehand in r²SCAN+rVV10 in VASP. The learned potential PET-MAD ranked its faces and endings, and with D3 chose the arrangement, and but for magnetic metals and some other magnets set the film's thinning and inner displacements and each slab's far face, which DFT holds as they are. r²SCAN+rVV10 in our DFT code (PAW, 480 eV, dipole correction) relaxed up to 6 Å on each side of the interface, and the same atoms of each slab alone, for up to three pairs of endings. The values are those of the pair with the highest work of separation less the cost of its two cuts, which is the potential's less what the bare slabs gain in DFT.", "check_against_measurements": {"summary": "The works were compared with published values for 30 pairs. The 6 pairs of solid elements, whose values rest on estimated surface energies, were 0.27 J/m² off (root mean square), but the 24 of a metal on a carbide, nitride or boride, mostly measured as liquid drops and then raised by 28% (the median by which the solid metals' calculated surface energies exceed their liquids' measured surface tensions), were 1.3 J/m² too high on average, and their differences hardly beat predicting none (1.15 against 1.26 J/m²). The work functions of 41 faces, nearly all of elements, were 0.31 eV off, and 0.11 eV too low on average. Works between other compounds, and the distance, are unchecked. About a fifth of the library was added after this comparison: most of its magnets, ordered alloys and semimetals, every crystal of over 24 atoms, and those with Pr, Nd or a noble gas.", "properties": {"work of separation": {"bar": "missed, with an error in a change of 1.18 J/m², against a bar of 0.45 and 1.44 for predicting no change", "least_change_taken_as_resolved": "1.45 J/m²"}, "contact potential": {"bar": "missed, with an error in a change of 0.41 eV, against a bar of 0.30 and 0.82 for predicting no change", "least_change_taken_as_resolved": "0.45 eV"}}}, "warnings": ["TiW is a small ordered cell, which stands for a crystal whose mixed atoms are usually disordered.", "Nothing tests how far the two crystals would react in time, or whether this interface could be grown. Other faces, endings or oxygen contents can give very different values."], "substrate": {"formula": "TiW", "space_group": "Fd-3m", "lattice_lengths_A": [6.341, 6.341, 6.341], "face": "(110)", "cells_in_the_ending": 1, "outer_planes_before_relaxing": "Ti₂W₂, Ti₂W₂ at 2.2 Å", "on_the_relaxed_bare_face": "each element's outermost atom lies at a depth of 0.0 Å for Ti and 0.2 Å for W", "bare_work_function_eV": 4.61}, "film": {"formula": "Ti2N", "space_group": "P4_2/mnm", "lattice_lengths_A": [4.933, 4.933, 3.024], "face": "(110)", "cells_in_the_ending": 1, "outer_planes_before_relaxing": "Ti, Ti₂N₂ at 1.4 Å, Ti at 2.8 Å", "on_the_relaxed_bare_face": "each element's outermost atom lies at a depth of 0.0 Å for Ti and 1.2 Å for N", "note": "The lattice lengths are the unstrained crystal's, and the bare levels the strained film's.", "bare_work_function_eV": 3.68}, "fit": "4 cells of Ti₂N(110) on 3 of TiW(110), with [001] along [001], in 85.3 Å² and 168 atoms; the film is strained by +4.9% and −3.6% in the plane and −0.5% along its normal", "values": {"work_of_separation_J_per_m2": 4.1, "shortest_distance_across_A": 2.09, "contact_potential_eV": -0.93}, "standard_errors": {}, "definitions": {"work_of_separation_J_per_m2": "The energy to part the interface into two relaxed slabs, with the film still strained.", "shortest_distance_across_A": "The shortest distance between an atom of the substrate and one of the film.", "contact_potential_eV": "The film's work function less the substrate's, on the bare faces that join."}, "search": ["the learned potential PET-MAD, with D3's dispersion, relaxed 30 placings of 3 pairs of endings, and has a work of separation of 4.25 J/m² for this one", "TiW ends, before relaxing and in one cell of its face, in Ti₂W₂, Ti₂W₂ at 2.2 Å", "Ti₂N ends, before relaxing and in one cell of its face, in Ti, Ti₂N₂ at 1.4 Å, Ti at 2.8 Å", "TiW's indices are on its ordered cell's axes, and its (110) is the (110) face of its parent bcc"], "other_endings": ["in the same DFT with Ti₂N ending in Ti, Ti at 0.7 Å, Ti₂N₂ at 2.1 Å, which ranks 0.14 J/m² behind: contact potential −1.27 eV and work of separation 3.73 J/m², with a bare work function of 3.35 eV for Ti₂N and Ti–Ti nearest across (its joined cell's furthest atom, of Ti, moved 0.31 Å)", "in the same DFT with Ti₂N ending in Ti₂N₂, Ti at 1.4 Å, Ti at 2.1 Å, which ranks 0.68 J/m² behind: contact potential −1.59 eV and work of separation 3.19 J/m², with a bare work function of 3.02 eV for Ti₂N and N–Ti nearest across (its joined cell's furthest atom, of Ti, moved 0.39 Å)"], "bonding": "shortest distance across 2.09 Å (N–Ti, the film's atom first); contacts within 1.17 times their covalent radii and 0.7 Å of both atoms' shortest: N–Ti 2.3 per nm² at 2.09 Å, N–W 2.3 per nm² at 2.09 Å, Ti–W 9.4 per nm² at 2.52–3.08 Å, Ti–Ti 14.1 per nm² at 2.63–3.24 Å", "structure": {"cell_A": [[0.0, 6.341, 0.0], [-13.452, 0.0, 0.0], [0.0, 0.0, 40.32]], "symbols": "Ti Ti W W Ti Ti W W Ti Ti W W Ti Ti W W Ti Ti W W Ti Ti W W Ti Ti W W Ti Ti W W Ti Ti W W Ti Ti W W Ti Ti W W Ti Ti W W Ti Ti W W Ti Ti W W Ti Ti W W Ti Ti W W Ti Ti W W Ti Ti W W Ti Ti Ti N N Ti Ti Ti Ti N N Ti Ti Ti Ti N N Ti Ti Ti Ti N N Ti Ti Ti Ti N N Ti Ti Ti Ti N N Ti Ti Ti Ti N N Ti Ti Ti Ti N N Ti Ti Ti Ti N N Ti Ti Ti Ti N N Ti Ti Ti Ti N N Ti Ti Ti Ti N N Ti Ti Ti Ti N N Ti Ti Ti Ti N N Ti Ti Ti Ti N N Ti Ti Ti Ti N N Ti", "substrate_atoms": 72, "positions_from_the_learned_potential_A": [[-8.97, 4.78, 7.23], [-6.72, 3.15, 7.22], [-6.72, 0.0, 7.4], [-8.97, 1.57, 7.41], [-6.73, 1.59, 9.51], [-8.97, 6.34, 9.51], [-8.97, 3.18, 9.47], [-6.73, 4.75, 9.47], [-8.97, 4.76, 11.73], [-6.73, 3.17, 11.73], [-6.73, 0.0, 11.73], [-8.97, 1.59, 11.73], [-6.72, 1.65, 13.98], [-8.94, 0.02, 13.94], [-8.97, 3.19, 13.94], [-6.72, 4.78, 14.0], [-8.96, 4.83, 16.13], [-6.72, 3.26, 16.43], [-6.72, 0.14, 16.18], [-8.98, 1.66, 16.09], [-6.71, 2.2, 19.34], [-8.65, 0.32, 18.26], [-8.88, 3.44, 18.23], [-6.71, 5.19, 19.32], [-4.48, 4.78, 7.23], [-2.24, 3.15, 7.22], [-2.24, 0.0, 7.4], [-4.48, 1.57, 7.41], [-2.24, 1.59, 9.51], [-4.48, 6.34, 9.51], [-4.49, 3.18, 9.47], [-2.24, 4.75, 9.47], [-4.48, 4.76, 11.73], [-2.24, 3.17, 11.73], [-2.24, 0.0, 11.73], [-4.48, 1.59, 11.73], [-2.22, 1.57, 13.95], [-4.5, 0.01, 13.94], [-4.48, 3.19, 13.94], [-2.23, 4.74, 13.96], [-4.48, 4.83, 16.14], [-2.21, 3.1, 16.16], [-2.23, 6.28, 16.13], [-4.47, 1.66, 16.1], [-2.06, 1.3, 18.28], [-4.78, 0.33, 18.26], [-4.56, 3.44, 18.24], [-2.18, 4.51, 18.26], [-13.45, 4.78, 7.23], [-11.21, 3.15, 7.22], [-11.21, 0.0, 7.4], [-0.0, 1.57, 7.41], [-11.21, 1.59, 9.51], [-0.0, 6.34, 9.51], [-0.0, 3.18, 9.47], [-11.21, 4.75, 9.47], [0.0, 4.76, 11.73], [-11.21, 3.17, 11.73], [-11.21, 0.0, 11.73], [0.0, 1.59, 11.73], [-11.23, 1.57, 13.96], [-13.45, 6.29, 13.99], [-13.45, 3.14, 14.0], [-11.22, 4.74, 13.96], [-13.45, 4.65, 16.4], [-11.24, 3.1, 16.16], [-11.22, 6.28, 16.13], [-13.44, 1.45, 16.24], [-11.36, 1.31, 18.28], [-13.44, 5.83, 19.2], [-13.45, 2.79, 19.12], [-11.25, 4.52, 18.26], [-6.72, 5.58, 33.1], [-4.69, 0.82, 31.74], [-2.01, 0.82, 31.74], [-3.35, 5.58, 31.84], [-6.71, 0.82, 31.84], [-6.71, 5.58, 30.38], [-3.35, 5.58, 29.74], [-1.35, 0.83, 28.34], [-5.35, 0.83, 28.34], [-6.71, 5.58, 28.35], [-3.35, 0.83, 28.32], [-3.35, 5.58, 26.93], [-6.71, 5.58, 26.31], [-4.72, 0.82, 24.91], [-1.98, 0.84, 24.91], [-3.35, 5.58, 24.92], [-6.72, 0.8, 24.89], [-6.71, 5.53, 23.47], [-3.33, 5.58, 22.9], [-1.34, 0.94, 21.35], [-5.36, 0.73, 21.44], [-6.71, 5.49, 21.41], [-3.35, 0.82, 21.54], [-3.38, 5.57, 20.18], [-13.44, 5.58, 33.1], [-11.42, 0.82, 31.74], [-8.73, 0.82, 31.74], [-10.08, 5.58, 31.84], [-13.44, 0.82, 31.84], [-13.44, 5.58, 30.38], [-10.08, 5.58, 29.74], [-8.08, 0.83, 28.34], [-12.08, 0.83, 28.34], [-13.44, 5.58, 28.35], [-10.08, 0.83, 28.32], [-10.08, 5.58, 26.93], [-13.44, 5.58, 26.31], [-11.45, 0.84, 24.91], [-8.71, 0.82, 24.91], [-10.08, 5.58, 24.92], [-13.44, 0.85, 24.85], [-13.44, 5.63, 23.42], [-10.1, 5.58, 22.9], [-8.07, 0.73, 21.44], [-12.09, 0.94, 21.35], [-13.44, 5.7, 21.31], [-10.08, 0.82, 21.54], [-10.05, 5.57, 20.17], [-6.72, 2.41, 33.1], [-4.69, 3.99, 31.74], [-2.01, 3.99, 31.74], [-3.35, 2.41, 31.84], [-6.71, 4.0, 31.84], [-6.71, 2.41, 30.38], [-3.35, 2.41, 29.74], [-1.35, 4.0, 28.34], [-5.35, 4.0, 28.34], [-6.71, 2.41, 28.35], [-3.35, 4.0, 28.32], [-3.35, 2.41, 26.93], [-6.71, 2.41, 26.31], [-4.72, 3.99, 24.91], [-1.98, 4.01, 24.91], [-3.35, 2.41, 24.92], [-6.72, 3.98, 24.89], [-6.71, 2.37, 23.47], [-3.33, 2.42, 22.9], [-1.34, 4.09, 21.34], [-5.36, 3.91, 21.43], [-6.71, 2.3, 21.41], [-3.35, 4.0, 21.53], [-3.39, 2.41, 20.18], [-13.44, 2.41, 33.1], [-11.42, 3.99, 31.74], [-8.73, 3.99, 31.74], [-10.08, 2.41, 31.84], [-13.44, 4.0, 31.84], [-13.44, 2.41, 30.38], [-10.08, 2.41, 29.74], [-8.08, 4.0, 28.34], [-12.08, 4.0, 28.34], [-13.44, 2.41, 28.35], [-10.08, 4.0, 28.32], [-10.08, 2.41, 26.93], [-13.44, 2.41, 26.31], [-11.45, 4.0, 24.91], [-8.71, 3.99, 24.91], [-10.08, 2.41, 24.92], [-13.44, 4.02, 24.85], [-13.44, 2.46, 23.41], [-10.09, 2.42, 22.9], [-8.06, 3.91, 21.43], [-12.09, 4.09, 21.34], [-13.44, 2.52, 21.28], [-10.08, 4.0, 21.53], [-10.03, 2.41, 20.19]], "relaxed_positions_A": [[-8.97, 4.78, 7.23], [-6.72, 3.15, 7.22], [-6.72, 0.0, 7.4], [-8.97, 1.57, 7.41], [-6.73, 1.59, 9.51], [-8.97, 6.34, 9.51], [-8.97, 3.18, 9.47], [-6.73, 4.75, 9.47], [-8.97, 4.76, 11.73], [-6.73, 3.17, 11.73], [-6.73, 0.0, 11.73], [-8.97, 1.59, 11.73], [-6.72, 1.62, 13.99], [-8.93, 0.02, 13.93], [-8.96, 3.19, 13.96], [-6.72, 4.78, 13.99], [-8.95, 4.86, 16.14], [-6.72, 3.27, 16.48], [-6.72, 0.15, 16.25], [-8.97, 1.67, 16.12], [-6.72, 2.26, 19.38], [-8.66, 0.39, 18.31], [-8.87, 3.52, 18.27], [-6.72, 5.24, 19.39], [-4.48, 4.78, 7.23], [-2.24, 3.15, 7.22], [-2.24, 0.0, 7.4], [-4.48, 1.57, 7.41], [-2.24, 1.59, 9.51], [-4.48, 6.34, 9.51], [-4.49, 3.18, 9.47], [-2.24, 4.75, 9.47], [-4.48, 4.76, 11.73], [-2.24, 3.17, 11.73], [-2.24, 0.0, 11.73], [-4.48, 1.59, 11.73], [-2.21, 1.57, 13.93], [-4.52, 0.02, 13.93], [-4.5, 3.19, 13.96], [-2.23, 4.74, 13.96], [-4.49, 4.86, 16.14], [-2.22, 3.08, 16.14], [-2.24, 6.27, 16.11], [-4.48, 1.67, 16.12], [-1.94, 1.21, 18.31], [-4.78, 0.39, 18.31], [-4.57, 3.52, 18.27], [-2.14, 4.43, 18.27], [-13.45, 4.78, 7.23], [-11.21, 3.15, 7.22], [-11.21, 0.0, 7.4], [-0.0, 1.57, 7.41], [-11.21, 1.59, 9.51], [-0.0, 6.34, 9.51], [-0.0, 3.18, 9.47], [-11.21, 4.75, 9.47], [0.0, 4.76, 11.73], [-11.21, 3.17, 11.73], [-11.21, 0.0, 11.73], [0.0, 1.59, 11.73], [-11.25, 1.57, 13.93], [-13.45, 6.31, 13.99], [-13.45, 3.15, 13.99], [-11.22, 4.74, 13.96], [-13.45, 4.66, 16.49], [-11.22, 3.08, 16.14], [-11.21, 6.27, 16.12], [-13.45, 1.45, 16.25], [-11.5, 1.21, 18.31], [-13.44, 5.7, 19.38], [-13.44, 2.7, 19.39], [-11.3, 4.43, 18.27], [-6.72, 5.56, 33.2], [-4.7, 0.81, 31.84], [-2.01, 0.8, 31.84], [-3.35, 5.56, 31.94], [-6.72, 0.81, 31.94], [-6.71, 5.56, 30.48], [-3.35, 5.56, 29.84], [-1.36, 0.81, 28.44], [-5.35, 0.81, 28.44], [-6.72, 5.56, 28.45], [-3.36, 0.81, 28.42], [-3.35, 5.56, 27.03], [-6.72, 5.56, 26.41], [-4.72, 0.8, 24.99], [-1.98, 0.81, 24.99], [-3.35, 5.56, 24.99], [-6.72, 0.79, 24.97], [-6.72, 5.52, 23.53], [-3.35, 5.56, 22.96], [-1.35, 0.87, 21.47], [-5.36, 0.74, 21.48], [-6.72, 5.49, 21.47], [-3.35, 0.81, 21.59], [-3.31, 5.59, 20.18], [-13.45, 5.56, 33.2], [-11.42, 0.81, 31.84], [-8.74, 0.8, 31.84], [-10.08, 5.56, 31.94], [-13.44, 0.81, 31.94], [-13.44, 5.56, 30.48], [-10.08, 5.56, 29.84], [-8.08, 0.81, 28.44], [-12.08, 0.81, 28.44], [-13.44, 5.56, 28.45], [-10.08, 0.81, 28.42], [-10.08, 5.56, 27.03], [-13.44, 5.56, 26.41], [-11.45, 0.81, 24.99], [-8.71, 0.8, 24.99], [-10.08, 5.56, 24.99], [-13.44, 0.83, 24.97], [-13.44, 5.6, 23.55], [-10.08, 5.56, 22.96], [-8.07, 0.74, 21.48], [-12.09, 0.87, 21.47], [-13.44, 5.64, 21.47], [-10.08, 0.81, 21.59], [-10.12, 5.59, 20.18], [-6.72, 2.39, 33.2], [-4.7, 3.98, 31.84], [-2.01, 3.97, 31.84], [-3.35, 2.39, 31.94], [-6.72, 3.98, 31.94], [-6.71, 2.39, 30.48], [-3.35, 2.39, 29.84], [-1.36, 3.98, 28.44], [-5.35, 3.98, 28.44], [-6.72, 2.39, 28.45], [-3.36, 3.98, 28.42], [-3.35, 2.39, 27.03], [-6.72, 2.39, 26.41], [-4.72, 3.97, 24.99], [-1.98, 3.98, 25.0], [-3.35, 2.39, 24.99], [-6.72, 3.96, 24.97], [-6.72, 2.36, 23.55], [-3.35, 2.39, 22.96], [-1.35, 4.05, 21.47], [-5.36, 3.9, 21.47], [-6.72, 2.31, 21.47], [-3.35, 3.98, 21.58], [-3.4, 2.37, 20.18], [-13.45, 2.39, 33.2], [-11.42, 3.98, 31.84], [-8.74, 3.97, 31.84], [-10.08, 2.39, 31.94], [-13.44, 3.98, 31.94], [-13.44, 2.39, 30.48], [-10.08, 2.39, 29.84], [-8.08, 3.98, 28.44], [-12.08, 3.98, 28.44], [-13.44, 2.39, 28.45], [-10.08, 3.98, 28.42], [-10.08, 2.39, 27.03], [-13.44, 2.39, 26.41], [-11.45, 3.98, 25.0], [-8.71, 3.97, 24.99], [-10.08, 2.39, 24.99], [-13.44, 3.99, 24.97], [-13.44, 2.43, 23.52], [-10.08, 2.39, 22.96], [-8.08, 3.9, 21.47], [-12.08, 4.05, 21.47], [-13.44, 2.47, 21.46], [-10.08, 3.98, 21.58], [-10.04, 2.37, 20.18]], "largest_force_eV_per_A": 0.024}, "run_times": ["structure search with the learned potential PET-MAD and D3 (168 atoms): 263 s on 16 vCPUs (AMD EPYC).", "r²SCAN+rVV10 relaxation of a slab in our DFT code, 7 runs (72 to 168 atoms): 237 to 2,198 s each on 16 vCPUs (Intel Xeon).", "r²SCAN+rVV10 single point of a slab in our DFT code, 3 runs (168 atoms): 297 to 659 s each on 60 vCPUs (AMD EPYC, Intel Xeon).", "r²SCAN+rVV10 single point of a slab in our DFT code, 4 runs (72 to 96 atoms): 240 to 328 s each on 16 vCPUs (Intel Xeon)."]}